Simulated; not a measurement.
{"formula": "NaCuO", "space_group": "I4/mmm", "property": "Seebeck coefficient against doping and temperature", "of": {"carriers": "holes"}, "method": {"name": "Boltzmann equation at a constant relaxation time, on HSE06's bands with spin–orbit coupling", "program": "The DFT code and BoltzTraP2 26.3.1", "known_error": "In our only tests with gaps over 1 eV in r²SCAN, on three oxides and TiCoSb, whose gaps reach 2.2 eV, it fell short of all 14 measured coefficients, typically by a third. Our tests had bands that were fitted to HSE06's levels at fewer k-points."}, "notes": ["Each mass is that of one parabolic band with as many holes and the same conductivity or Seebeck coefficient.", "The values without an axis are for grains of all orientations side by side.", "While one sign of carrier conducts, the coefficient depends on how the relaxation time changes with energy, and not on its length. The second set of values has scattering in proportion to the density of states, which in doped crystals missed measurements by more, nearly always falling short, and sometimes had the wrong sign.", "Doping only moves the Fermi level in the static crystal's bands, which is crude at 10²¹ per cm³. Phonon drag and polarons are left out, and whether the crystal can be so doped or so heated isn't calculated.", "The remaining notes are on the crystal's structure and ground state.", "r²SCAN puts Cu's and Ag's filled d levels too high, so such a compound's gap is typically 0.8 to 1.5 eV too narrow, and can close."], "caution": "Some of these results are doubtful; see the notes after them.", "structure": {"cell": {"a": 8.748, "c": 4.665}, "sites": [["Na", "8i", 0.3268, 0, 0], ["Cu", "8h", 0.3511, 0.3511, 0], ["O", "8j", 0.2052, 0.5, 0]], "relaxed_in": "r²SCAN", "starting_structure": "a measured one from the Crystallography Open Database"}, "values": {"net_doping_per_cm3": [1e+18, 1e+19, 1e+20, 1e+21], "seebeck_coefficient_microvolt_per_K": {"300 K": [736, 538, 341, 153], "600 K": [810, 612, 414, 219], "900 K": [849, 651, 453, 256]}, "seebeck_coefficient_with_scattering_by_density_of_states_microvolt_per_K": {"300 K": [709, 511, 316, 157], "600 K": [830, 631, 434, 246], "900 K": [865, 667, 468, 271]}, "seebeck_coefficient_by_axis_microvolt_per_K": {"a": {"300 K": [683, 484, 286, 86], "600 K": [780, 581, 384, 204], "900 K": [877, 679, 482, 299]}, "c": {"300 K": [764, 566, 368, 177], "600 K": [819, 621, 422, 223], "900 K": [841, 643, 444, 243]}}, "conductivity_over_relaxation_time_1e18_per_ohm_m_s": {"300 K": [0.0047, 0.047, 0.46, 4.0], "600 K": [0.0038, 0.038, 0.38, 3.6], "900 K": [0.0037, 0.037, 0.37, 3.7]}, "conductivity_over_relaxation_time_by_axis_1e18_per_ohm_m_s": {"a": {"300 K": [0.0024, 0.024, 0.23, 1.5], "600 K": [0.0013, 0.013, 0.13, 1.1], "900 K": [0.0013, 0.013, 0.12, 1.2]}, "c": {"300 K": [0.0093, 0.093, 0.92, 8.9], "600 K": [0.0088, 0.088, 0.88, 8.7], "900 K": [0.0086, 0.086, 0.86, 8.6]}}, "fermi_level_below_the_valence_band_top_eV": {"300 K": [-0.16, -0.1, -0.04, 0.03], "600 K": [-0.38, -0.26, -0.14, -0.01], "900 K": [-0.6, -0.43, -0.25, -0.05]}, "conductivity_mass_in_electron_masses": {"300 K": [6.0, 6.0, 6.1, 7.1], "600 K": [7.4, 7.4, 7.5, 7.8], "900 K": [7.6, 7.6, 7.6, 7.7]}, "seebeck_mass_in_electron_masses": {"300 K": [6.6, 6.6, 6.5, 6.3], "600 K": [5.8, 5.8, 5.8, 5.6], "900 K": [5.2, 5.2, 5.2, 5.1]}, "highest_power_factor_over_relaxation_time_1e10_W_per_m_K2_s": {"300 K": 9.5, "600 K": 17, "900 K": 24}, "doping_at_that_power_factor_per_cm3": {"300 K": 8e+20, "600 K": 1e+21, "900 K": 1e+21}, "seebeck_coefficient_at_that_power_factor_microvolt_per_K": {"300 K": 174, "600 K": 219, "900 K": 256}, "gap_of_these_bands_eV": 2.67}, "ground_state": {"method": "r²SCAN", "program": "dft", "energy_above_hull_meV_per_atom": 0, "magnetic_order": "none"}, "notes_on_the_results": {"notes": ["The holes are so heavy that they may hop rather than move in bands, which the calculation assumes.", "HSE06's levels were calculated at every k-point. A rough fit to them, from r²SCAN's bands, served only to choose the first of those k-points.", "The bands have a gap of 2.67 eV, against a gap of 1.65 eV in r²SCAN with spin–orbit coupling.", "Within 0.3 eV of their top, the valence bands have maxima at Γ (one valley), at the zone-boundary point k = (1, 0, 0) (one valley) and at Γ (one valley, 0.17 eV lower). Here k is in the reciprocal axes of the conventional cell. Valleys with a barrier of under 15 meV between them count as one. Where two bands cross, the interpolation can make the crossing look like a valley.", "The sums count the calculated bands' states within 1.2 eV of the band edges, with BoltzTraP2's limit on the Fermi function's argument (fd._FD_XMAX) set to 60. For the second set, our script finds the mean squared velocity at each energy in bins of 0.005 meV, on up to eight randomly shifted k-meshes.", "BoltzTraP2 interpolated the bands from 96 k-points that symmetry leaves distinct, and misses further points near the edges by about 1 meV. As a check, the sums were repeated with those further points in the interpolation, with other random shifts. That changes the given tables of Seebeck coefficients and conductivities by 1% or less, with a coefficient's size taken as at least 86 μV/K and at most 500.", "The highest power factor is sought among the dopings of 10¹⁷ to 10²¹ per cm³ that give the coefficient the carriers' own sign, and leave the Fermi level within 0.5 eV of the gap. At 600 and 900 K it is still rising at one of those limits."]}, "run_times": {"this_property": ["r²SCAN+SOC single point with band energies, 5 runs (12 atoms, 48 k-points): from 6 s (bands at 16 k-points) to 17 s (bands at 88 k-points) on 16 vCPUs (AMD EPYC), summing to 58 s.", "r²SCAN+SOC single point with band energies (12 atoms, 48 k-points, bands at 8 k-points): 23 s on 4 vCPUs (Intel Xeon).", "Gaussian-process model of a hybrid's correction to the bands, 5 runs: 2 s each on 4 vCPUs (AMD EPYC), summing to 10 s.", "HSE06+SOC single point with band energies, 4 runs (12 atoms, 24 k-points, light settings): from 67 s (bands at 12 k-points) to 74 s (bands at 18 k-points) on 16 vCPUs (AMD EPYC), summing to 4.8 min.", "HSE06+SOC single point with band energies, 3 runs (12 atoms, 24 k-points, bands at 91 k-points, light settings): 13 to 29 min each on 16 vCPUs (Intel Xeon), summing to 56 min.", "BoltzTraP2, band interpolation and Boltzmann transport, 2 runs (12 atoms, 8 bands): 11 s (96 irreducible k-points) and 11 s (132 irreducible k-points) on 4 vCPUs (AMD EPYC).", "BoltzTraP2, band interpolation and search for valleys (12 atoms, 8 bands, 96 irreducible k-points): 3 s on 4 vCPUs (AMD EPYC).", "Together these used 17 vCPU-hours."]}}